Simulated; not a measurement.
{"subject": "Segregation of O as an interstitial to the coincidence interface of NiAl(110) with Ru(0001)", "series": ["Guests as interstitials at the coincidence interface of NiAl(110) with Ru(0001), in which the guest changes", "O as an interstitial at the interfaces of NiAl (CsCl type), in which the other material or the faces that meet changes"], "method": "Plane-wave PAW r²SCAN, at a cutoff of 540 eV, with no spin–orbit coupling, zero-point energy or entropy. The periodic cell has 172 sites and one guest for every 0.93 nm² of the interface, 8.1 Å from its images. Its size is fixed, and its second interface, whose atoms are held, is 14.3 Å away across the NiAl. The learned potential PET-MAD proposed forms at the interface from 66 starts. r²SCAN relaxed 9 of those forms, mostly the likeliest to be lowest. The perfect crystal, in a cell of 128 sites, was searched likewise. Throughout, the perfect crystal included, the guest is an added atom. It may prefer another sort of site, which isn't compared here. A guest beside a vacancy wasn't tried, and a large one may lie lower there. Nor was it tried on the sites of the Ru or inside that, where it may lie lower. Relaxations ran to 0.015 eV/Å, looser than the program's default, on 4 k-points with a Gaussian smearing of 0.25 eV. Each energy is a single point on 25 k-points, at a smearing of 0.15 eV, with a search for lower electronic states, extrapolated to no smearing. In those the program solves a few k-points and interpolates to the rest, which isn't its default, and the search's trials take a coarser mesh. The other cells' meshes are about as dense. The other methods are such single points on r²SCAN's lowest structures, scaled to their own volume of NiAl: PBEsol (510 eV, lengths × 0.9993) and RPBE (510 eV, lengths × 1.0186). Neighbours are an element's atoms up to 1.25 times as far as its nearest. A segregation energy is a form's energy less that of the guest's lowest form in the perfect crystal, so a negative one means that the interface binds it. Whether the guest would dissolve or precipitate isn't tested.", "known_errors": "In our tests on 6 cases at interfaces, twice the area moved the lowest segregation energy by 0.04 eV on average (8% of the mean size, and at most 0.11 eV), and the change in the work of separation by 0.07 eV on average (8% of the mean size, and at most 0.18 eV). Harder searches on other potentials found a form over 0.05 eV lower, in the bulk or at the interface, in none of 20 random cases, and on the faces in 4 of 20. None of those tests had a compound wire or SiO2. An added guest in a conducting compound has many forms. ", "lab_check": "Too few measurements could be compared to pass or fail our segregation energies at interfaces. Against the only one, a loosely measured enthalpy at Al's interface with Al₂O₃, r²SCAN bound the guest too weakly, by 57% of the measured size.", "clean_interface": {"method": "r²SCAN", "surface_cells_of_wire_and_partner": [8, 15], "angle_between_their_shortest_lattice_vectors_deg": 30.0, "wire_strain_percent": 0, "partner_principal_strains_percent": [-0.2, -2.2], "wire_thickness_A": 14.3, "partner_thickness_A": 8.7, "wire_atoms_in_a_full_layer": 16, "wire_atoms_added_at_the_interface": 0, "wires_outer_layers": [{"atoms": 16, "spacing_from_the_partners_first_layer_A": 2.24}], "pairs_across_the_interface": {"Al-Ru": {"shortest_A": 2.43, "within_3.2_A": {"pairs_per_nm2": 25.9, "mean_A": 2.75}}, "Ni-Ru": {"shortest_A": 2.44, "within_3.24_A": {"pairs_per_nm2": 24.8, "mean_A": 2.77}}}, "work_of_separation_J_m2": 3.7, "work_of_parting_one_layer_within_the_wire_J_m2": 3.58, "found_by": "learned potentials' searches over translations and the number of the wire's formula units, with the lowest forms relaxed in r²SCAN. The orientation and termination were chosen, and the interface was kept sharp."}, "in_the_perfect_crystal": [{"form": "interstitial", "r²SCAN": {"nearest_site_of_the_clean_cell_A": 1.59, "guest_to_neighbours_A": {"Al": [1.77, 1.77], "Ni": [1.92, 1.92]}, "guest_Voronoi_volume_A3": 8.4, "largest_move_of_the_host_A": 0.33, "guest_Bader_charge_e": -1.6}}], "at_the_interface": [{"form": "interstitial, 1.9 Å from the plane", "such_places_per_nm2": 2.16, "r²SCAN": {"nearest_site_of_the_clean_cell_A": 1.41, "guest_to_neighbours_A": {"Al": [1.8, 1.81], "Ni": [1.9, 1.97]}, "guest_Voronoi_volume_A3": 8.9, "largest_move_of_the_host_A": 0.49, "guest_Bader_charge_e": -1.59, "segregation_energy_eV": -0.72}}, {"form": "interstitial, 1.4 Å from the plane", "such_places_per_nm2": 1.08, "r²SCAN": {"nearest_site_of_the_clean_cell_A": 1.55, "guest_to_neighbours_A": {"Al": [1.84, 1.93, 1.94], "Ni": [1.94, 1.97]}, "guest_Voronoi_volume_A3": 8.4, "largest_move_of_the_host_A": 0.41, "guest_Bader_charge_e": -1.66, "segregation_energy_eV": -0.66}}, {"form": "interstitial, 1.9 Å from the plane", "such_places_per_nm2": 2.16, "r²SCAN": {"nearest_site_of_the_clean_cell_A": 1.33, "guest_to_neighbours_A": {"Al": [1.8, 1.81], "Ni": [1.91, 1.97]}, "guest_Voronoi_volume_A3": 8.8, "largest_move_of_the_host_A": 0.59, "guest_Bader_charge_e": -1.59, "segregation_energy_eV": -0.64}}, {"form": "interstitial, 2.0 Å from the plane", "such_places_per_nm2": 2.16, "r²SCAN": {"nearest_site_of_the_clean_cell_A": 1.49, "guest_to_neighbours_A": {"Al": [1.8, 1.82], "Ni": [1.9, 1.92]}, "guest_Voronoi_volume_A3": 8.6, "largest_move_of_the_host_A": 0.38, "guest_Bader_charge_e": -1.6, "segregation_energy_eV": -0.59}}, {"form": "interstitial, 1.8 Å from the plane", "such_places_per_nm2": 2.16, "r²SCAN": {"nearest_site_of_the_clean_cell_A": 1.08, "guest_to_neighbours_A": {"Al": [1.87, 1.95, 2.06], "Ni": [1.94, 1.97]}, "guest_Voronoi_volume_A3": 8.4, "largest_move_of_the_host_A": 0.86, "guest_Bader_charge_e": -1.66, "segregation_energy_eV": -0.59}}, {"form": "interstitial, 1.4 Å from the plane", "such_places_per_nm2": 1.08, "r²SCAN": {"nearest_site_of_the_clean_cell_A": 1.46, "guest_to_neighbours_A": {"Al": [1.83, 1.93, 1.93], "Ni": [1.94, 1.97]}, "guest_Voronoi_volume_A3": 8.4, "largest_move_of_the_host_A": 0.51, "guest_Bader_charge_e": -1.66, "segregation_energy_eV": -0.58}}], "lowest_form": {"segregation_energy_eV": {"r²SCAN": -0.72, "PBEsol": -0.68, "RPBE": -0.64}, "agreement": "The methods agree on the sign. In r²SCAN, PBEsol and RPBE the interface binds the guest. They span 0.08 eV, or 11% of the largest."}, "cohesion": {"method": "The cell is parted between its two materials by 13 Å of vacuum, with a dipole correction, and relaxed. The change in the work of separation is the guest's energy on the faces less that in its lowest form at the interface (Rice and Wang's measure), so a positive one strengthens it and a negative one embrittles it. This is ideal brittle parting, with no plasticity, and it matters only as far as the guest gathers there. r²SCAN relaxed 3 of the potential's forms on the faces. The two materials stay joined at the cell's second interface.", "lab_check": "This sort missed its lab check, of the sign of a guest's effect on adhesion. With the guest in the lowest form that counted on either face, r²SCAN (in some cases r²SCAN+rVV10) had the right sign in 12 of 13 cases where it lowers a measured adhesion, and in 6 of 11 where it raises one (3 of 11 before we found values on oxides' faces unsound, and stopped counting them). With the guest kept on the wire's face those were 9 of 13 and 9 of 11. Most of the measurements are loose, and a bare face can be far more reactive than a real one.", "doubts": ["Some of these results are doubtful; see the notes after them."], "with_the_guest_on_the_face_of_the_wire": {"form": "added, 1.0 Å beyond the outermost plane of the face of NiAl", "r²SCAN": {"guest_to_neighbours_A": {"Al": [1.8, 1.8], "Ni": [1.96]}, "largest_move_of_the_host_A": 0.15, "guest_Bader_charge_e": -1.58, "change_in_work_function_eV": 0.05, "segregation_energy_eV": -2.66}, "change_in_work_of_separation_eV_per_guest": {"r²SCAN": -1.93, "PBEsol": -1.83, "RPBE": -1.87}, "at_this_coverage": {"r²SCAN": {"J_m2": -0.33, "percent_of_the_clean_work": -9.0}}, "agreement": "The methods agree on the sign. In r²SCAN, PBEsol and RPBE it lowers the work of separation of the interface. They span 0.10 eV, or 5% of the largest."}, "with_the_guest_on_the_face_of_the_other_material": {"form": "added, 1.2 Å beyond the outermost plane of the face of Ru", "r²SCAN": {"guest_to_neighbours_A": {"Ru": [1.98, 1.98, 1.99]}, "largest_move_of_the_host_A": 0.11, "guest_Bader_charge_e": -0.9, "change_in_work_function_eV": 0.08, "segregation_energy_eV": -2.48}, "change_in_work_of_separation_eV_per_guest": {"r²SCAN": -1.76, "PBEsol": -1.81, "RPBE": -1.71}, "at_this_coverage": {"r²SCAN": {"J_m2": -0.3, "percent_of_the_clean_work": -8.2}}, "agreement": "The methods agree on the sign. In r²SCAN, PBEsol and RPBE it lowers the work of this parting, which isn't the easiest. They span 0.10 eV, or 6% of the largest."}, "notes_on_the_results": {"doubts": ["The clean NiAl parts more easily within itself, so this isn't where the joint would break, and its own atoms may also gain by staying on the other face."]}}, "structure": {"about": "The lowest form at the interface, relaxed in r²SCAN, in Å, from the guest outwards. The interface is normal to z.", "cell": [[0.0, 8.099, 0.0], [-11.454, -4.05, 0.0], [-1.27, 0.0, 22.998]], "atoms": "O 0.00 0.00 0.00; Al -1.07 1.12 0.93; Al -0.92 -0.94 -1.24; Ni 1.02 -1.25 1.01; Ni 0.65 1.27 -1.36; Al 2.05 -0.93 -1.27; Al 2.04 1.34 0.85; Ni -2.53 -0.95 0.81; Ni -2.42 1.13 -1.28; Al -0.95 -2.88 0.87; Ni 0.59 -2.95 -1.16; Ni 0.33 3.12 0.83; Ru -0.11 -0.94 3.11; Ni 0.56 -0.93 -3.22; Al -0.89 3.15 -1.27; Ru -0.02 1.76 3.07; Ni 3.36 -0.91 0.75; Al -0.89 1.11 -3.27; Ni 3.42 1.11 -1.19; Ru 2.22 0.33 3.06; Ru -2.36 0.39 3.05; Ni -2.32 -2.91 -1.21; Al 2.04 3.15 -1.21; Ni -2.37 3.14 0.56; Al -3.76 1.06 0.83; Al 2.02 1.10 -3.29; Ni -2.31 -0.90 -3.24; Al -3.78 -0.91 -1.26; Ru 2.22 -2.23 3.08; Al -0.87 -2.94 -3.24; Ru -2.35 -2.29 3.05; Ni 0.57 3.13 -3.24; Ru -0.03 -3.65 3.08; Ru 2.19 3.10 2.94; Al 2.00 -2.95 -3.24; Al -3.76 -2.92 0.84; Ni 3.44 -0.92 -3.30; Ni 3.75 3.10 0.82; Ru -2.35 3.10 3.04; Al 4.92 0.93 0.83; Al 4.85 -0.92 -1.23; Ni -2.32 3.14 -3.28; Al -3.76 1.11 -3.30; Ru 0.68 0.40 5.16; Al 2.09 4.80 0.87; Ni -5.26 -0.93 0.66; Al -0.87 -0.93 -5.27; Ni 0.56 1.10 -5.29; Ni -5.20 1.12 -1.24; Ru -1.64 -0.95 5.19; Ru 4.56 -0.95 2.99; Ru -4.58 -0.95 3.02; Ru -1.61 1.76 5.15; Ni 3.43 3.14 -3.29; Ru 0.68 -2.29 5.17; Al 1.98 -0.93 -5.29; Ru 4.48 1.82 3.07; Al -3.74 -2.93 -3.27; Ru -4.69 1.78 3.06; Ni -2.30 1.10 -5.30; Al 4.85 3.12 -1.31; Al 4.84 1.11 -3.27; Ni 0.56 -2.96 -5.25; Ru 2.99 -0.95 5.20; Ru 0.67 3.10 5.21; Ni -5.19 -2.95 -1.23; Ru 2.96 1.75 5.15; Al -0.87 3.12 -5.28; Ni -5.18 -0.92 -3.30; Ni 3.45 5.14 -1.19; Al -3.79 -4.95 -1.31; Ni 3.42 1.10 -5.31; Al 1.99 3.12 -5.29; Ni -2.30 -2.95 -5.28; Ru -3.91 0.40 5.17; Ru -1.61 -3.66 5.15; Al -3.73 -0.92 -5.30; Ru -4.68 -3.68 3.06; Ru -3.90 -2.30 5.17; Ru 4.48 4.38 3.07; Ni -5.05 -4.98 0.79; Al 4.85 -0.92 -5.31; Al 4.92 5.30 0.83; Ru -0.11 -0.95 7.27; Ru 5.25 0.41 5.16; Ni 0.55 -0.93 -7.31; Ru 2.96 4.44 5.16; Al -0.87 1.09 -7.32; Ni -5.18 1.10 -5.31; Ru -0.08 1.75 7.30; Ru 2.21 0.39 7.31; Al 1.99 1.10 -7.33; Ru -2.37 0.41 7.29; Ni -2.28 -0.93 -7.32; Al 4.85 5.16 -3.28; Al 4.84 3.13 -5.30; Ni -5.19 -4.96 -3.29; Al -0.86 -2.95 -7.30; Ni 0.57 3.12 -7.30; Ni -5.17 -2.94 -5.30; Ru 2.21 -2.30 7.31; Ru -2.37 -2.31 7.29; Ru 5.28 3.10 5.15; Ni 3.42 -0.93 -7.31; Al 1.98 -2.96 -7.31; Ni 3.42 5.15 -5.29; Ru -3.90 -5.00 5.14; Ru -0.08 -3.65 7.31; Al -3.75 -4.97 -5.30; Ru 2.20 3.10 7.25; Al -3.73 1.09 -7.32; Ru -2.40 3.10 7.31; Ru 4.51 -0.95 7.27; Ni 3.40 3.12 -7.31; Ru -4.66 -0.95 7.30; Al -3.73 -2.96 -7.31; Ru 4.49 1.76 7.30; Ru -4.67 1.75 7.29; Al 4.85 1.09 -7.33; Ni -5.17 -0.93 -7.30; Ni -2.30 -4.98 -7.30; Ru 5.25 5.79 5.16; Ru -4.67 -3.65 7.29; Ru 0.67 0.32 9.39; Al -0.85 -0.94 -9.36; Ni 0.56 1.09 -9.38; Al 1.98 -0.94 -9.28; Ru 4.49 4.44 7.30; Ru -1.69 -0.95 9.46; Ru 0.67 -2.22 9.39; Ni -2.29 1.07 -9.35; Ru -1.59 1.82 9.39; Al -0.86 3.11 -9.27; Ni 0.57 -2.97 -9.37; Ru 3.01 -0.95 9.43; Ru 2.92 1.78 9.38; Ru 0.67 3.10 9.51; Ni 3.42 1.09 -9.38; Ni -2.29 -2.95 -9.34; Al 1.99 3.11 -9.36; Al -3.73 -0.94 -9.30; Ru -3.90 0.38 9.39; Al 4.84 5.15 -7.33; Ru -1.59 -3.72 9.39; Ni -5.18 -4.98 -7.34; Ni 3.41 -2.97 -9.37; Ru -3.90 -2.28 9.39; Al 4.82 -0.94 -9.38; Ni -5.17 1.11 -9.35; Ru 2.92 4.42 9.38; Al 4.84 3.11 -9.28; Ni -5.18 -2.99 -9.35; Al -3.72 -4.99 -9.32; Ru -6.19 -0.95 9.39; Ru -3.97 -5.00 9.41; Ni 0.75 -0.95 -11.33; Ru -6.23 1.74 9.40; Al -0.91 0.92 -11.39; Al 1.99 1.30 -11.39; Ni -2.42 -0.95 -11.35; Al -0.91 -2.82 -11.39; Ni 0.32 3.10 -11.36; Ni 3.20 -0.95 -11.33; Ru -6.23 -3.64 9.40; Al 1.99 -3.20 -11.39; Al -3.74 1.09 -11.40; Ni 3.67 3.10 -11.38; Al -3.74 -2.99 -11.40; Al 4.89 0.94 -11.40; Ni -2.23 -5.00 -11.19; Ni 6.26 3.10 -11.17; Ni -5.06 -5.00 -11.35; Al 4.89 5.26 -11.40"}, "run_times": ["relaxations with the learned potential PET-MAD, which propose the guest's sites, 3 runs (128 to 172 atoms): 85 to 411 s each on 16 vCPUs (AMD EPYC, Intel Xeon).", "r²SCAN relaxation, 2 runs (128 to 129 atoms): 140 to 430 s each on 8 vCPUs (AMD EPYC).", "r²SCAN single point, with a search for lower electronic states, in the DFT code (128 atoms): 41 s on one H100.", "r²SCAN single point, with a search for lower electronic states, in the DFT code, 11 runs (129 to 173 atoms): 42 to 111 s each on one H200.", "PBEsol stresses of the perfect crystal, for its lattice, in the DFT code (2 atoms): 5 s on 16 vCPUs (AMD EPYC).", "PBEsol single point, with a search for lower electronic states, in the DFT code, 8 runs (128 to 173 atoms): 19 to 51 s each on one H200.", "RPBE stresses of the perfect crystal, for its lattice, in the DFT code (2 atoms): 7 s on 16 vCPUs (AMD EPYC).", "RPBE single point, with a search for lower electronic states, in the DFT code, 7 runs (129 to 173 atoms): 21 to 47 s each on one H200.", "RPBE single point, with a search for lower electronic states, in the DFT code (128 atoms): 23 s on one H100.", "r²SCAN relaxation, 11 runs (172 to 173 atoms): 164 to 751 s each on 16 vCPUs (AMD EPYC, Intel Xeon).", "r²SCAN single point, with a search for lower electronic states, in the DFT code (172 atoms): 1,043 s on 16 vCPUs (AMD EPYC).", "r²SCAN relaxation, 9 runs (172 to 173 atoms): 12 to 19 s each on one H200."]}